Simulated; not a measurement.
{"step": "Ir(acac)* + H* → Ir* + Hacac*", "abbreviations": {"Hacac": "acetylacetone (enol), C5H8O2", "acac": "acetylacetonate, C5H7O2"}, "face": "Ir(111)", "about": "Part of a network of reactions for the thermal atomic layer deposition of Ir on itself. The slab was cut from the crystal at rev-vdW-DF2's lattice (a = 3.859 Å), and is 11.1 Å thick, with its lowest 67% of atoms held. In rev-vdW-DF2's tests of this slab with Cl, CO and an adatom, a finer k-mesh than the energies' moved an energy of adsorption by up to 0.02 eV (1.0%), a wider cell (where the site was the same) by 0.05 eV (2.3%), and more held layers by 0.06 eV (2.9%), where the percentages are of those energies' mean size.", "method": "Plane-wave PAW DFT in our DFT code. rev-vdW-DF2 made the structures and vibrations, from starts that learned potentials proposed, and r²SCAN+rVV10, optB88-vdW and RPBE are single points on those structures. optB88-vdW is close kin to rev-vdW-DF2, so their agreement shows little, and RPBE has no dispersion, so it binds large fragments too weakly. A star marks what is adsorbed. Each fragment is alone in its cell on a clean face, where a film that grows is crowded and rough. Energies are electronic, with no zero-point energy unless they say so. The slab is Ir96, with its lowest 64 atoms held, in a cell of 1.03 nm² by 30 Å, with a dipole correction. Its k-mesh is 2×2 shifted for structures and 3×3 shifted for energies, which are extrapolated from a Gaussian smearing of 0.2 eV. Each energy had a search for lower electronic states. rev-vdW-DF2's also tested for a magnet, and the other methods have spin only where it found one. Wavenumbers are with the slab held still, so by the reduced mass the stretch of a bond to one of its atoms is too low, by up to about half where that atom is much the lighter. Reactants and products are each at their lowest found, and apart, from runs that aren't among those timed here. Atoms count as bonded within 1.22 times the sum of their covalent radii plus 0.1 Å, and hollows of different stacking aren't told apart.", "search": "The learned potential PET-MAD began 64 scans, and refined the lowest, which it also tried at 24 other places. Another learned potential climbed from 32 copies of the lowest tops. DFT tried 2 of the lowest paths, and a lower one may exist. Moves between sites and conformers are taken to be faster than the step. One calculator jumped between all these structures, which is the likely cause of any warning on its trajectory's energy.", "known_errors": ["Against 15 barriers of small molecules on Ru, Rh, Ir and NiAl, derived from measurements (three are those of functionals that match molecular beams, one of them RPBE), the mean absolute error was 0.41 eV (46% of the mean size) in rev-vdW-DF2, 0.50 (55%) in r²SCAN+rVV10, 0.35 (39%) in optB88-vdW and 0.16 (18%) in RPBE. On average rev-vdW-DF2 put the 7 from the gas 0.56 eV (77%) too low, the 5 splittings on the surface 0.29 eV (31%) too low and the 3 recombinations 0.28 eV (22%) too high. In rev-vdW-DF2, 29 differences between them of over 0.2 eV (0.87 on average) were 58% off, and 86% had the right sign. So rev-vdW-DF2 missed our pass mark (0.2 eV and 25%, with differences under 50% off and 85% right in sign). RPBE met it. Trends between faces are barely tested. No measured case had a halogen, a precursor or a large ligand, or was on Mo or a silicide.", "In all 26 whole reactions that were checked against tabulated enthalpies (of metal halides, carbonyls and RuO₄), all four methods put the way from the gaseous precursor to the film too far uphill, by a mean 1.6 to 1.9 eV a molecule (47% to 57% of the mean size). Their spread doesn't show this error, and how it's shared among the steps is unknown.", "A random 162 steps were searched again on PET-MAD alone, about three times as hard and from another seed. In rev-vdW-DF2 its top was over 0.1 eV lower (about 14% of a typical barrier) in 24, and that much higher in 11. Only 10 of the lower ones were converged saddles that lead to the products, and those were at most 0.5 eV lower.", "As a test of the program alone, VASP made r²SCAN+rVV10 single points on the same structures for 1099 steps of smaller fragments without spin. Its barriers differed from our DFT code's by a mean 0.004 eV (0.6% of their mean size), and by at most 0.03."], "outcome": "On the lowest proposed path DFT couldn't converge this step's saddle, so the barrier is only an estimate, which may be too high or too low. The top is no stationary point: DFT relaxed it with its reacting coordinates held where PET-MAD's path was highest, and with springs on any other bond within the adsorbate that was about to part. ", "reaction_energy_eV": {"rev-vdW-DF2": 0.63, "r²SCAN+rVV10": 0.69, "optB88-vdW": 0.65, "RPBE": 0.87, "range": "0.24 eV, 34% of their mean size (0.06 eV without RPBE)", "signs": "agree"}, "in_rev-vdW-DF2": {"apart": {"Ir(acac)*": "Ir to 3 Ir; C to 1 Ir; O to 1 Ir", "H*": "H to 1 Ir", "Ir*": "Ir to 3 Ir", "Hacac*": "O to 1 Ir (×2); C to 1 Ir (×2)"}, "at_the_top": {"bonds_to_the_slab_Å": {"Ir1–Ir(s)": [2.43, 2.48, 2.66], "O7–Ir(s)": [2.11], "C8–Ir(s)": [2.17]}, "own_bonds_Å": {"C2–C6": 1.5, "C6–O7": 1.25, "C6–C8": 1.5, "C8–C10": 1.48, "C10–C11": 1.5, "C10–O15": 1.26, "Ir1–H16": 1.76}, "bader_charge_e": -0.18, "bader_charges_e": {"Ir1": -0.11, "C2": 0.01, "C6": 0.87, "O7": -1.06, "C8": -0.13, "C10": 0.82, "C11": -0.0, "O15": -1.1}, "work_function_eV": {"clean": 5.75, "with_it": 4.27}, "d_band_centre_of_the_bonded_atoms_when_clean_eV": -2.13, "largest_move_of_a_slab_atom_Å": 0.15, "wavenumbers_cm-1": "603i 14 54 77 90 93 101 128 155 172 177 186 224 254 283 370 438 480 563 602 653 732 811 856 880 911 955 972 999 1015 1134 1191 1283 1331 1334 1389 1402 1408 1418 1528 1567 2892 2905 2946 2949 3006 3033 3057", "structure_Å": "Ir1 0.00 0.00 1.94; C2 -4.43 -1.96 4.29; H3 -3.51 -1.95 4.89; H4 -5.05 -1.09 4.53; H5 -4.98 -2.89 4.54; C6 -4.08 -1.97 2.83; O7 -4.45 -0.99 2.16; C8 -3.33 -3.15 2.30; H9 -3.93 -4.05 2.50; C10 -2.02 -3.29 2.96; C11 -1.47 -4.66 3.26; H12 -1.77 -4.92 4.29; H13 -0.38 -4.65 3.21; H14 -1.88 -5.42 2.58; O15 -1.40 -2.29 3.43; H16 -1.08 -1.20 2.64; Ir(s) -1.64 -0.87 0.04; Ir(s) -0.33 1.58 0.06; Ir(s) 1.18 -0.96 0.05; Ir(s) -4.39 -0.88 0.05; Ir(s) -3.02 -3.25 0.15"}}, "run_times": ["a search for a fragment's poses with the learned potential PET-MAD (111 atoms): 475 s on 16 vCPUs (AMD EPYC).", "a search for a step's saddles with the learned potential PET-MAD (112 atoms): 4,246 s on 16 vCPUs (AMD EPYC).", "rev-vdW-DF2 search for a saddle and its ends in our DFT code, with the learned potential PET-MAD choosing the steps (112 atoms): 1,865 s on 16 vCPUs (AMD EPYC).", "rev-vdW-DF2 relaxation of a slab in our DFT code (96 atoms): 58 s on 16 vCPUs (AMD EPYC).", "rev-vdW-DF2 single point on a slab in our DFT code, with a search for lower electronic states, 3 runs (96 to 112 atoms): 37 to 563 s each on 16 vCPUs (AMD EPYC).", "r²SCAN+rVV10 single point on a slab in our DFT code, with a search for lower electronic states, 2 runs (96 to 112 atoms): 276 to 332 s each on 16 vCPUs (AMD EPYC).", "optB88-vdW single point on a slab in our DFT code, with a search for lower electronic states, 2 runs (96 to 112 atoms): 70 to 74 s each on 16 vCPUs (AMD EPYC).", "RPBE single point on a slab in our DFT code, with a search for lower electronic states, 2 runs (96 to 112 atoms): 52 to 59 s each on 16 vCPUs (AMD EPYC).", "searches for saddles and their ends with a learned potential, and not DFT (112 atoms): 30 s on one shared H100.", "rev-vdW-DF2 force constants of an adsorbate by finite differences in our DFT code, 3 runs (112 atoms): 777 to 1,036 s each on 16 vCPUs (AMD EPYC)."]}